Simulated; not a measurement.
{"formula": "CsGeBr3", "space_group": "R3m", "property": "relaxed structure and ground state", "method": {"name": "r²SCAN+D4", "program": "dft", "in_general": "The crystal is relaxed with density functional theory in a plane-wave PAW code, using r²SCAN+D4, with spin. That is r²SCAN, a meta-GGA functional, with the D4 correction for dispersion forces. DFT starts from a learned potential's guess (PET-MAD or PET-OMat) where that lies near the starting structure, and from the starting structure too where the guess goes far. A few collinear magnetic orders are tried wherever a moment survives, and the relaxation keeps the starting symmetry unless such an order lowers it. All this is at 0 K, for perfectly ordered crystals, without zero-point energy, spin–orbit coupling or a Hubbard U. D4 adds an attraction between pairs of atoms, whose strength goes by their elements, their numbers of neighbours and their estimated charges, and a term for triples. For many elements the pairs' strength can change abruptly with the number of neighbours, which put steps of up to 40 meV per atom in the energies of their measured crystals as we scaled the cells. Such steps turned up with Be, Na, Mg, K, Ca, Cr, Mn, Fe, Co, Ni, Rb, Sr, Tc, Ru, Pd, In, Sn, Cs, Ba, Eu, Re, Os, Tl and Pb, though seldom with some of them. Smaller ones, of up to about 7 meV per atom, also turned up with some of the other elements, most often Mo and W."}, "notes": ["The dispersion term of r²SCAN+D4 can change abruptly with an atom's number of neighbours. As we scaled measured crystals' cells, this put steps of up to 5 meV per atom in the energies of some with Cs. We didn't check this crystal or its elements' references for such a step. One could make its cell and energy wrong."], "structure": {"cell": {"a": 7.888, "c": 9.987}, "sites": [["Cs", "3a", 0, 0, 0], ["Ge", "3a", 0, 0, 0.476], ["Br", "9b", 0.1594, 0.8406, 0.3448]], "relaxed_in": "r²SCAN+D4", "starting_structure": "a calculated one from the Materials Project", "before_relaxation": {"space_group": "R3m", "cell": {"a": 7.939, "c": 10.005}, "sites": [["Cs", "3a", 0, 0, 0], ["Ge", "3a", 0, 0, 0.4758], ["Br", "9b", 0.1589, 0.8411, 0.3452]]}}, "values": {"volume_Å3_per_atom": 35.88, "density_g_per_cm3": 4.12, "formation_energy_eV_per_atom": -1.231, "band_gap_eV": 1.42, "least_direct_gap_eV": 1.42, "magnetic_order": "none"}, "notes_on_the_results": {"notes": ["Relaxed CsGeBr₃: space group R3m, 5 atoms in the primitive cell, 35.88 Å³ per atom, 4.12 g/cm³", "Neighbours: Cs has 12 Br (6 at 3.95, 3 at 4.00 and 3 at 4.07 Å) [CsBr₁₂ cuboctahedron]. Ge has 6 Br (3 at 2.54 and 3 at 3.12 Å) [GeBr₃ trigonal pyramid]. Br has 2 Ge at 2.54 and 3.12 Å (171° apart) and 4 Cs (2 at 3.95, 1 at 4.00 and 1 at 4.07 Å).", "Formation energy: −1.231 eV per atom, from bcc Cs (space group Im-3m), Ge (space group Fd-3m) and solid Br₂ (space group Cmce).", "Magnetism: no moments survive from a start with parallel spins.", "Band gap (r²SCAN+D4): 1.42 eV, direct, at the zone-boundary point k = (0, 0, 1.5). Here k is in the reciprocal axes of the conventional cell."]}, "run_times": {"this_calculation": ["r²SCAN+D4 single point (5 atoms, 54 k-points, spin-polarised): 7 s on 4 vCPUs (AMD EPYC).", "r²SCAN+D4 relaxation, 2 runs (5 atoms): 10 s (54 k-points, 8 steps) and 14 s (256 k-points, 7 steps) on 4 vCPUs (AMD EPYC).", "r²SCAN+D4 single point with band energies, 2 runs (5 atoms, 54 k-points): 5 s (bands at 16 k-points) and 8 s (bands at 51 k-points) on 4 vCPUs (AMD EPYC).", "Together these used 2.9 vCPU-minutes."]}}